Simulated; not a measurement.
{"formula": "AgPd3O6", "space_group": "Cmmm", "property": "magnetic moments under pressure", "method": {"name": "r²SCAN, from cells of slightly less and more volume with the shape and atoms relaxed, at 0 K", "program": "dft", "known_error": "In our tests of r²SCAN on three strongly magnetic metals, the net moment's fall with pressure was within 12% of the measured one in two of them, but three times too small in YFe₂, and in 29 crystals whose d ln m/d ln V was 1 or more, another meta-GGA found no magnetic order in half, and typically differed by a factor of two in the rest."}, "notes": ["The remaining notes are on the crystal's structure and ground state.", "Without a U, r²SCAN can turn an insulating oxide or halide with moments into a metal.", "r²SCAN can give a metal moments that are too large, or that the real one lacks, and can choose the wrong order."], "structure": {"cell": {"a": 7.262, "b": 10.221, "c": 3.081}, "sites": [["Ag", "2a", 0, 0, 0], ["Pd", "2b", 0.5, 0, 0], ["Pd", "4f", 0.25, 0.25, 0.5], ["O", "4j", 0, 0.1617, 0.5], ["O", "8p", 0.2012, 0.3711, 0]], "relaxed_in": "r²SCAN", "starting_structure": "a calculated one from the Open Quantum Materials Database"}, "values": {"log_moment_slope_with_log_volume": 0.27, "hydrostatic_bulk_modulus_GPa": 193}, "ground_state": {"method": "r²SCAN", "program": "dft", "energy_above_hull_meV_per_atom": 0, "magnetic_order": "ferromagnetic"}, "notes_on_the_results": {"notes": ["With 2% less and more volume (steps of 0.02 in ln V), and the shape and atoms relaxed, in the same magnetic order, the pressure changes by +4.04 and −3.69 GPa, which is a bulk modulus of 193 GPa. Each 1% of volume changes a by 0.31%, b by 0.22% and c by 0.47%.", "The integral of the spin density's size, which is 0.09 μB per atom, changes by −0.59% when squeezed and by +0.50% when stretched, so d ln m/d ln V is 0.27. The net moment changes by 0.000 and −0.001 μB per formula unit."]}, "run_times": {"this_property": ["r²SCAN relaxation in a fixed cell, 6 runs (10 atoms, 784 k-points, spin-polarised): from 18 s to 33 s (both of those: 3 steps) on 16 vCPUs, summing to 2.5 min."]}}